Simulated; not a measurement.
{"capacitor": "A film of wurtzite Al₀.₆₇Sc₀.₃₃N (0001), 8 cation planes thick, at the polar bulk's lattice, on Pt(111) and under W(110)", "model": "It's a periodic stack at 0 K, which starts as one domain with abrupt, coherent interfaces, though the search may move their outermost anions. The two electrodes' slabs touch across the cell's boundary, which shorts the capacitor. The cell's area is 82.9 Å², each plane has 9 of the film's cations, and the electrodes are strained onto it. The alloy is one ordered arrangement, with the same composition in every layer, and its rarer cations in zigzag chains of neighbours across the film, so its gap can differ from a random alloy's. Unless a change is named, the film starts stoichiometric, in whole bilayers. Polarisation is counted from the flat, layered form's, so it points to the metal-polar face.", "method": "Plane-wave PAW DFT in VASP 6.6.1 at 520 eV, with 3 irreducible k-points, Gaussian smearing of 0.15 eV and no spin. For each face the learned potential PET-MAD proposed structures, from a basin-hopping search of the registry and the outermost atoms' places, at one orientation of the electrode. Where it found several low ones, they were ranked by three DFT steps each, in a film of 6 cation planes whose middle was held as in the bulk. PET-MAD alone chose the two electrodes' registry on each other. The whole stack's atoms and its third cell vector were then relaxed in r²SCAN+rVV10, with PET-MAD proposing the steps. Every other method is a single point on that structure. A barrier is the distance from the Fermi level to the film's band edge, extrapolated to its outermost cations along the straight line of the electrostatic potential at its middle's atoms, whose slope is the field. In a polar (001) fluorite that line is fitted with a tail from each face, which falls to 31% a plane, so its field is the one that the middle would have without the faces' distortions. r²SCAN+rVV10's edges are those of a crystal that repeats the film's middle, on a Γ-centred mesh and without spin–orbit coupling. Each other method's edges are those, moved by its difference from r²SCAN+rVV10 in the bulk. r²SCAN+rVV10, PBEsol, LDA and RPBE, whose gaps are too small, are each self-consistent in the whole stack, as is TASK, whose gap is wider. The values with HSE06's edges keep r²SCAN+rVV10's potential and Fermi level in the stack. The polarisation is the Berry phase of the crystal that repeats the middle, and the displacement field adds the electrons' response to the film's field, by PBEsol's optical permittivity. A layer's offset is null where it lacks a fifth or more of the bulk's anions. A contact is a pair within 1.2 times the sum of its covalent radii, and isn't a bond where anions lie between two metals.", "known_errors": "These ideal interfaces miss our marks against measured ones, which are rough, oxidised and full of defects. Our 52 barriers with HSE06's edges are a mean of 0.6 eV (28%) off, counting three that we couldn't calculate as wholly wrong, and their changes between electrodes 0.47 eV (94%), with 71% of signs right. In GaN the Fermi level always came out too near the valence band, by up to 1.2 eV. In our own tests, HSE06 in the whole stack differed from its edges alone by a mean of 0.15 eV, and by up to 0.7 (25%). An electrode twice as thick moved two stacks' barriers by up to 0.07 eV (3%), and Quantum ESPRESSO matched VASP's PBEsol barriers to a mean of 0.01 eV (under 1%). The barriers' changes on switching also miss our mark. Eight are a mean of 0.7 eV (130%) from measured ones, which is worse than guessing no change. SrRuO₃'s screening length on BaTiO₃ is 2.1 and 3.4 times two measured ones. An electrode twice as thick moved two stacks' changes by 0.05 eV (14 and 10%). The four built-in voltages that we checked against measurements were a mean of 1.3 V (about 190%) off, and two had the wrong sign. These energies have no measured values to be checked against. Faces of nearly the same energy can have very different barriers, and the search can miss a lower one. Between HfO₂, Hf₀.₅Zr₀.₅O₂ and ZrO₂ on one electrode, beyond the usual shift between those films, 30% of the barriers differed by over 0.25 eV (14% of their mean), and the worst by 2.5 eV, which can reverse the change on switching. So such a difference may come from the face that was found, and not from the film or electrode.", "numerical_checks": {"polarised_upwards": "The relaxation took 10 DFT points, and left a largest force of 0.028 eV/Å. A single point with spin gave no converged result. A finer k-mesh moves PBEsol's barriers by up to 0.021 eV (0.7% of its gap), and the voltage across the film from -0.336 to -0.358 V (by 7%).", "polarised_downwards": "The relaxation took 10 DFT points, and left a largest force of 0.034 eV/Å. A single point with spin ended with moments of up to 0.32 µB, on Pt, and an energy 0.041 eV a cell lower. A finer k-mesh moves PBEsol's barriers by up to 0.013 eV (0.5% of its gap), and the voltage across the film from -1.109 to -1.098 V (by 1%). Spin moves r²SCAN+rVV10's barriers by up to 0.002 eV (0.1% of its gap), and the voltage across the film from -1.205 to -1.204 V (by 0%)."}, "doubts": ["Some of these results are doubtful; see the notes after them."], "the_film's_bulk": {"lattice": "stress-free", "atoms_in_its_cell": 12, "that_cell's_r²SCAN+rVV10_edges_A": [5.636, 5.657, 4.96], "angles_deg": [90.0, 90.0, 119.9], "gaps_eV": {"r²SCAN+rVV10": 3.28, "PBEsol": 2.8, "LDA": 2.75, "RPBE": 2.94, "TASK": 3.93, "HSE06": 4.2}, "the_polar_phase's_r²SCAN+rVV10_polarisation_across_the_film_uC_per_cm2": 106.3, "its_PBEsol_optical_permittivity": 5.7}, "the_bottom_electrode": {"crystal": "fcc Pt", "face": "Pt(111)", "r²SCAN+rVV10_bulk_a_b_c_A": [3.935, 3.935, 3.935], "principal_strains_to_fit_the_film_percent": [1.8, 1.3], "atomic_planes": 5, "atoms_in_its_first_plane": {"Pt": 12}}, "the_top_electrode": {"crystal": "bcc W", "face": "W(110)", "r²SCAN+rVV10_bulk_a_b_c_A": [3.153, 3.153, 3.153], "principal_strains_to_fit_the_film_percent": [3.2, -4.7], "atomic_planes": 5, "atoms_in_its_first_plane": {"W": 12}}, "on_switching": {"about": "Each polarity has its own lowest interfaces, so these include any change in their bonding or registry, which a real electrode may not follow. The effective screening length is ε₀ times the barrier's change over the displacement field's, and is negative where that bonding outweighs the imperfect screening.", "the_bottom_electrode": {"electron_barrier_with_the_polarisation_pointing_away_less_towards_it_eV": {"r²SCAN+rVV10": -0.42, "PBEsol": -0.4, "LDA": -0.38, "RPBE": -0.4, "TASK": -0.43, "the_methods_agree_in_sign": "yes", "PBEsol_on_a_finer_k-mesh": -0.38}, "r²SCAN+rVV10_effective_screening_length_A": -0.017}, "the_top_electrode": {"electron_barrier_with_the_polarisation_pointing_away_less_towards_it_eV": {"r²SCAN+rVV10": -0.42, "PBEsol": -0.37, "LDA": -0.35, "RPBE": -0.39, "TASK": -0.47, "the_methods_agree_in_sign": "yes", "PBEsol_on_a_finer_k-mesh": -0.36}, "r²SCAN+rVV10_effective_screening_length_A": -0.017}, "built-in_voltage_as_the_top's_electron_barrier_less_the_bottom's_interpolated_to_no_displacement_field_V": {"r²SCAN+rVV10": -0.76, "PBEsol": -0.7, "LDA": -0.7, "RPBE": -0.69, "TASK": -0.88, "the_methods_agree_in_sign": "yes"}, "mean_of_the_two_electron_barriers_upwards_less_downwards_eV": {"r²SCAN+rVV10": 0.0, "PBEsol": -0.01, "LDA": -0.01, "RPBE": 0.0, "TASK": 0.02, "the_methods_agree_in_sign": "too close to tell"}, "energy_polarised_upwards_less_downwards_J_per_m2": {"r²SCAN+rVV10": 1.81, "PBEsol": 1.85, "LDA": 1.85, "RPBE": 1.86, "the_methods_agree_in_sign": "yes", "PBEsol_on_a_finer_k-mesh": 1.86}, "r²SCAN+rVV10_voltage_on_the_top_electrode_that_would_make_both_equally_stable_to_first_order_V": -0.83}, "polarised_upwards": {"outcome": "It stays polar, with 98% of the bulk's polarisation across its middle.", "between_the_outermost_cation_planes_A": 17.38, "barriers_at_the_bottom_and_top_eV": {"HSE06's edges on r²SCAN+rVV10's line-up": {"for_electrons": [2.14, 1.78], "for_holes": [1.99, 2.35]}, "r²SCAN+rVV10": {"for_electrons": [1.81, 1.44], "for_holes": [1.42, 1.78]}, "PBEsol": {"for_electrons": [1.5, 1.16], "for_holes": [1.24, 1.57]}, "LDA": {"for_electrons": [1.46, 1.11], "for_holes": [1.22, 1.58]}, "RPBE": {"for_electrons": [1.6, 1.28], "for_holes": [1.28, 1.6]}, "TASK": {"for_electrons": [2.29, 1.83], "for_holes": [1.58, 2.03]}, "PBEsol_on_a_finer_k-mesh": {"for_electrons": [1.5, 1.14], "for_holes": [1.23, 1.59]}}, "upward_field_in_the_film_MV_per_cm": {"r²SCAN+rVV10": -2.1, "PBEsol": -1.9, "LDA": -2.0, "RPBE": -1.8, "TASK": -2.6}, "r²SCAN+rVV10_in_the_middle": {"upward_polarisation_of_its_structure_at_no_field_uC_per_cm2": 104.2, "upward_displacement_field_uC_per_cm2": 103.1, "strain_across_the_film_percent": -0.3}, "r²SCAN+rVV10_cation_planes_from_the_bottom": {"height_A": [0.0, 2.5, 4.98, 7.45, 9.92, 12.4, 14.87, 17.38], "cations'_offset_above_their_layer's_anions_A": [0.42, 0.5, 0.49, 0.49, 0.49, 0.49, 0.49, 0.52], "that_offset_in_the_bulk_A": [0.5, 0.5, 0.5, 0.5, 0.5, 0.5, 0.5, 0.5], "states_at_the_Fermi_level_per_eV_and_cation": [0.022, 0.0034, 0.00037, 0.00011, 0.00026, 0.0013, 0.0092, 0.039], "cations'_mean_Bader_charge_e": [2.22, 2.22, 2.22, 2.22, 2.23, 2.22, 2.22, 2.1]}, "r²SCAN+rVV10_interfaces": {"bottom": {"outermost_cations_to_the_electrode's_first_plane_A": 2.56, "that_plane's_buckling_A": 0.43, "outermost_non-metals'_heights_beyond_those_cations_A": {"N": [0.28, 0.29, 0.31, 0.47, 0.48, 0.48, 0.49, 0.5, 0.5]}, "contacts_from_the_film_to_the_electrode": [{"pair": "N–Pt", "per_nm2": 10.9, "shortest_and_mean_A": [2.09, 2.13]}, {"pair": "Sc–Pt", "per_nm2": 14.5, "shortest_and_mean_A": [2.65, 3.31]}, {"pair": "Al–Pt", "per_nm2": 21.7, "shortest_and_mean_A": [3.01, 3.04]}], "Bader_charge_of_the_electrode's_nearer_half_e_per_nm2": 0.52, "outermost_non-metals'_mean_Bader_charges_e": {"N": -1.83}, "search": "PET-MAD relaxed 192 structures, and DFT tried 4. In J/m² over the chosen one they had 0.00, 0.07, 0.08, 0.24 in r²SCAN+rVV10, roughly, and 0.00, 0.04, 0.05, 0.19 on PET-MAD."}, "top": {"outermost_cations_to_the_electrode's_first_plane_A": 2.61, "that_plane's_buckling_A": 0.4, "outermost_non-metals'_heights_beyond_those_cations_A": {"N": [-0.62, -0.59, -0.59, -0.55, -0.55, -0.54, -0.52, -0.48, -0.26]}, "contacts_from_the_film_to_the_electrode": [{"pair": "N–W", "per_nm2": 1.2, "shortest_and_mean_A": [2.62, 2.62]}, {"pair": "Al–W", "per_nm2": 20.5, "shortest_and_mean_A": [2.75, 3.05]}, {"pair": "Sc–W", "per_nm2": 16.9, "shortest_and_mean_A": [2.81, 3.49]}], "Bader_charge_of_the_electrode's_nearer_half_e_per_nm2": -3.66, "outermost_non-metals'_mean_Bader_charges_e": {"N": -2.21}, "search": "PET-MAD relaxed 192 structures, and DFT tried 4. In J/m² over the chosen one they had 0.01, 0.00, 0.28, 0.30 in r²SCAN+rVV10, roughly, and -0.11, 0.00, 0.14, 0.14 on PET-MAD."}}, "r²SCAN+rVV10_structure": {"formula": "Sc24N72Al48W60Pt60", "cell_A": [[5.636, 0.0, 0.0], [-2.818, 14.715, 0.0], [-0.018, 7.037, 42.757]], "only_these_atoms_are_printed": "those from 0.7 Å inside the outermost cations' planes to 3.7 Å outside", "atoms_x_y_z_A": "Pt 2.82 4.96 -2.84; Pt -0.04 9.81 -2.82; Pt 5.63 0.01 -2.80; Pt -1.35 7.49 -2.53; Pt 1.47 7.25 -2.52; Pt 1.51 2.62 -2.51; Pt 4.32 2.34 -2.50; Pt -1.35 12.13 -2.49; Pt 1.46 12.41 -2.49; Pt -0.17 4.90 -2.44; Pt 2.62 9.81 -2.43; Pt 2.63 0.01 -2.41; N -1.07 7.97 -0.50; N 1.75 6.76 -0.50; N 4.58 1.86 -0.49; N 1.77 3.07 -0.48; N -1.06 11.66 -0.48; N 1.76 12.87 -0.47; N -0.71 4.91 -0.31; N 2.10 9.82 -0.29; N 2.11 0.01 -0.28; Sc 2.78 4.92 -0.18; Sc -0.05 9.81 -0.17; Sc 5.59 0.01 -0.15; Al 0.01 6.58 0.07; Al 0.02 3.25 0.08; Al 2.83 8.15 0.08; Al 2.84 1.68 0.09; Al 0.01 13.05 0.09; Al 2.83 11.48 0.09; N 0.16 6.71 16.76; N 2.96 7.99 16.79; N 0.10 12.92 16.79; N 5.41 0.01 16.83; N 0.05 3.12 16.83; N 2.83 1.79 16.83; N 2.94 11.64 16.85; N 2.69 4.88 16.89; N -0.14 9.81 17.12; Sc -0.87 4.95 17.25; Sc -0.96 14.69 17.32; Al 4.62 1.64 17.36; Sc 2.00 9.79 17.36; Al 1.86 13.09 17.39; Al 1.94 6.53 17.40; Al 1.83 3.28 17.41; Al -0.90 8.10 17.42; Al -0.92 11.51 17.46; W -0.33 9.78 19.73; W 4.45 0.01 19.90; W -2.23 12.23 19.94; W 3.37 4.92 19.96; W 0.59 12.31 19.96; W -0.24 2.48 19.97; W 2.58 2.35 19.97; W -1.31 7.36 20.04; W 1.49 7.40 20.05; W 0.61 4.95 20.06; W -1.22 14.66 20.12; W 2.48 9.78 20.13"}}, "polarised_downwards": {"outcome": "It stays polar, with 106% of the bulk's polarisation across its middle.", "between_the_outermost_cation_planes_A": 17.53, "barriers_at_the_bottom_and_top_eV": {"HSE06's edges on r²SCAN+rVV10's line-up": {"for_electrons": [2.56, 1.36], "for_holes": [1.76, 2.96]}, "r²SCAN+rVV10": {"for_electrons": [2.22, 1.02], "for_holes": [1.18, 2.39]}, "PBEsol": {"for_electrons": [1.9, 0.79], "for_holes": [1.02, 2.13]}, "LDA": {"for_electrons": [1.84, 0.76], "for_holes": [1.03, 2.11]}, "RPBE": {"for_electrons": [2.0, 0.88], "for_holes": [1.06, 2.18]}, "TASK": {"for_electrons": [2.71, 1.36], "for_holes": [1.33, 2.69]}, "PBEsol_on_a_finer_k-mesh": {"for_electrons": [1.88, 0.79], "for_holes": [1.03, 2.13]}, "r²SCAN+rVV10_with_spin": {"for_electrons": [2.22, 1.02], "for_holes": [1.18, 2.38]}}, "upward_field_in_the_film_MV_per_cm": {"r²SCAN+rVV10": -6.9, "PBEsol": -6.3, "LDA": -6.2, "RPBE": -6.4, "TASK": -7.7}, "r²SCAN+rVV10_in_the_middle": {"upward_polarisation_of_its_structure_at_no_field_uC_per_cm2": -112.6, "upward_displacement_field_uC_per_cm2": -116.1, "strain_across_the_film_percent": 0.7}, "r²SCAN+rVV10_cation_planes_from_the_bottom": {"height_A": [0.0, 2.55, 5.04, 7.54, 10.03, 12.53, 15.03, 17.53], "cations'_offset_above_their_layer's_anions_A": [-0.59, -0.54, -0.54, -0.54, -0.54, -0.54, -0.54, -0.56], "that_offset_in_the_bulk_A": [-0.5, -0.5, -0.5, -0.5, -0.5, -0.5, -0.5, -0.5], "states_at_the_Fermi_level_per_eV_and_cation": [0.02, 0.0098, 0.00051, 0.00025, 7.2e-05, 0.00052, 0.0041, 0.048], "cations'_mean_Bader_charge_e": [2.18, 2.22, 2.22, 2.22, 2.22, 2.22, 2.22, 2.18]}, "r²SCAN+rVV10_interfaces": {"bottom": {"outermost_cations_to_the_electrode's_first_plane_A": 2.41, "that_plane's_buckling_A": 0.14, "outermost_non-metals'_heights_beyond_those_cations_A": {"N": [-0.65, -0.65, -0.64, -0.64, -0.63, -0.63, -0.49, -0.48, -0.48]}, "contacts_from_the_film_to_the_electrode": [{"pair": "Al–Pt", "per_nm2": 7.2, "shortest_and_mean_A": [2.52, 2.53]}, {"pair": "Sc–Pt", "per_nm2": 14.5, "shortest_and_mean_A": [2.66, 3.12]}], "Bader_charge_of_the_electrode's_nearer_half_e_per_nm2": -5.41, "outermost_non-metals'_mean_Bader_charges_e": {"N": -2.18}, "search": "PET-MAD relaxed 192 structures, and DFT tried 4. In J/m² over the chosen one they had 0.00, 0.04, 0.01, 0.27 in r²SCAN+rVV10, roughly, and 0.00, 0.01, 0.04, 0.30 on PET-MAD."}, "top": {"outermost_cations_to_the_electrode's_first_plane_A": 2.58, "that_plane's_buckling_A": 0.26, "outermost_non-metals'_heights_beyond_those_cations_A": {"N": [0.16, 0.28, 0.43, 0.48, 0.65, 0.68, 0.71, 0.74, 0.92]}, "contacts_from_the_film_to_the_electrode": [{"pair": "N–W", "per_nm2": 18.1, "shortest_and_mean_A": [2.05, 2.3]}, {"pair": "Al–W", "per_nm2": 18.1, "shortest_and_mean_A": [2.68, 3.05]}, {"pair": "Sc–W", "per_nm2": 15.7, "shortest_and_mean_A": [2.71, 3.31]}], "Bader_charge_of_the_electrode's_nearer_half_e_per_nm2": 3.42, "outermost_non-metals'_mean_Bader_charges_e": {"N": -2.0}, "search": "PET-MAD relaxed 192 structures, and DFT tried 4. In J/m² over the chosen one they had 0.00, 0.02, 0.15, 0.16 in r²SCAN+rVV10, roughly, and 0.00, 0.16, 0.21, 0.25 on PET-MAD."}}, "r²SCAN+rVV10_structure": {"formula": "Sc24N72Al48Pt60W60", "cell_A": [[5.636, 0.0, 0.0], [-2.818, 14.715, 0.0], [-2.093, -5.573, 42.752]], "only_these_atoms_are_printed": "those from 0.7 Å inside the outermost cations' planes to 3.7 Å outside", "atoms_x_y_z_A": "Pt 2.69 0.03 -2.49; Pt -0.16 4.90 -2.48; Pt 2.68 9.81 -2.44; Pt 2.67 4.90 -2.42; Pt 5.52 0.02 -2.41; Pt 1.28 2.45 -2.40; Pt 4.09 2.48 -2.40; Pt -1.53 12.30 -2.37; Pt 1.29 12.28 -2.37; Pt 1.26 7.36 -2.37; Pt 4.08 7.34 -2.37; Pt -0.12 9.82 -2.34; Sc 3.76 0.00 -0.04; Sc 0.94 4.92 -0.03; Sc 3.75 9.82 0.00; Al 3.82 3.24 0.00; Al 1.00 1.68 0.00; Al 1.00 11.50 0.01; Al 3.82 6.58 0.02; Al -1.82 13.05 0.02; Al 1.00 8.14 0.02; N 0.21 0.01 0.48; N 0.21 9.82 0.48; N 3.03 4.91 0.49; N 2.79 1.77 0.63; N -0.03 3.15 0.63; N -0.03 12.96 0.64; N -0.03 6.68 0.64; N 2.79 11.59 0.65; N 2.79 8.05 0.65; Al 2.80 8.15 17.45; Al 0.16 3.29 17.48; Al 2.82 11.43 17.50; Al 0.00 6.59 17.50; Al 2.96 1.68 17.51; Al -0.02 13.00 17.53; Sc 0.07 9.79 17.53; Sc 2.96 4.85 17.58; Sc 0.09 0.10 17.68; N 3.66 9.78 17.69; N 0.78 14.64 17.81; N 3.81 6.69 17.96; N 1.20 1.89 18.01; N 0.84 4.95 18.18; N 4.09 3.08 18.21; N 1.04 8.03 18.24; N 1.05 11.57 18.27; N -1.82 12.82 18.45; W 0.62 14.47 20.00; W 3.42 6.90 20.00; W -0.34 11.90 20.01; W 1.37 1.95 20.05; W -1.50 9.47 20.06; W -0.50 4.49 20.07; W 2.34 11.88 20.11; W 1.43 9.33 20.13; W 4.17 2.14 20.18; W 0.50 6.98 20.21; W 2.16 4.53 20.23; W -2.19 14.19 20.25"}}, "notes_on_the_results": {"doubts": ["With the film polarised upwards, the bottom electrode's plane 5, counted from the film, rearranged, with atoms 0.8 Å (rms) from its crystal's sites.", "With the film polarised downwards, the bottom electrode's plane 5, counted from the film, rearranged, with atoms 0.8 Å (rms) from its crystal's sites."]}, "run_times": ["r²SCAN+rVV10 relaxation of the film's bulk crystal in VASP (12 atoms): 1,844 s on 32 vCPUs (AMD EPYC).", "r²SCAN+rVV10, PBEsol, LDA, RPBE, TASK band edges of the film's bulk crystal in VASP (12 atoms): 82 s on 32 vCPUs (Intel Xeon).", "HSE06 band edges of the film's bulk crystal in VASP (12 atoms): 927 s on 32 vCPUs (AMD EPYC).", "r²SCAN+rVV10 Berry phases and PBEsol optical permittivity of the film's bulk crystal in VASP (12 atoms): 672 s on 32 vCPUs (AMD EPYC).", "r²SCAN+rVV10 relaxation of an electrode's bulk crystal in VASP, 2 runs (2 to 4 atoms): 181 to 309 s each on 16 vCPUs (AMD EPYC).", "search for an interface's structure with the learned potential PET-MAD, 4 runs (132 atoms): 449 to 758 s each on 32 vCPUs (AMD EPYC, Intel Xeon).", "first relaxation of a capacitor with the learned potential PET-MAD, 16 runs (168 to 264 atoms): 15 to 51 s each on 8 vCPUs (AMD EPYC, Intel Xeon).", "r²SCAN+rVV10 relaxation of a capacitor in VASP, with steps from PET-MAD, 17 runs (168 to 264 atoms): 2,080 to 19,747 s each on 32 vCPUs (AMD EPYC, Intel Xeon).", "search for the contact between two electrodes with the learned potential PET-MAD (120 atoms): 164 s on 32 vCPUs (AMD EPYC).", "r²SCAN+rVV10 single point of a capacitor in VASP, with Bader charges by critic2, 2 runs (264 atoms): 4,811 to 5,271 s each on 32 vCPUs (Intel Xeon).", "PBEsol, LDA, RPBE single points of a capacitor in VASP, 2 runs (264 atoms): 4,254 to 6,749 s each on 32 vCPUs (AMD EPYC, Intel Xeon).", "PBEsol single point of a capacitor in VASP, 2 runs (264 atoms): 6,030 to 6,867 s each on 32 vCPUs (AMD EPYC, Intel Xeon).", "r²SCAN+rVV10 single point of a capacitor with spin in VASP, 2 runs (264 atoms): 13,052 to 16,184 s each on 32 vCPUs (AMD EPYC).", "r²SCAN+rVV10 single point of a capacitor with spin in VASP, with no result as it passed its time limit: 28,804 s on 32 vCPUs (AMD EPYC).", "TASK single point of a capacitor in VASP, 2 runs (264 atoms): 5,800 to 6,011 s each on 32 vCPUs (AMD EPYC, Intel Xeon).", "r²SCAN+rVV10 band edges and Berry phase of a crystal that repeats the film's middle in VASP, 2 runs (12 atoms): 117 to 129 s each on 32 vCPUs (AMD EPYC, Intel Xeon)."]}